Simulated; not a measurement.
{"formula": "LaRu2SiAs", "space_group": "I4mm", "property": "optical response and colour of a metal", "method": {"name": "r²SCAN", "program": "dft", "known_error": "In our tests on 21 metals, its reflectance near 633 nm missed the measured one by 4 percentage points in the median, but by 19 to 28 in copper, TiN and AuAl₂, and in an earlier test by 38 in VN."}, "notes": ["The spectrum is that of independent particles, without local fields or spin–orbit coupling. The free electrons' damping isn't calculated, but taken as 0.1 eV. The transitions between bands are smeared by 0.1 eV, and their lifetimes, which would smooth peaks and dips, are left out.", "A reflectance is a flat surface's at normal incidence, and the colour is that of its mirror reflection in daylight. They and ε are means over polarisations. The film is free-standing and has that mean ε, and the sunlight is AM1.5G. The sphere is far smaller than the wavelength, and a value for a range is a mean over photon energy.", "r²SCAN misplaces the f levels of La, so the transitions from or to them are unreliable.", "The lowest plasmon is taken as the first energy at which ε₁ rises through zero with an ε₂ under 2, or under 5 if that zero is sharp. The strongest peak of energy loss can lie far higher. Over 8 eV ε₁ often grazes zero, so the plasmon can be many eV wide, and another zero could have counted. Its energy hasn't been tested against measurement."], "values": {"unscreened_plasma_energy_of_free_electrons_eV": 3.98, "least_unscreened_plasma_energy_over_polarisations_eV": 3.21, "polarisation_of_plasmon_and_onset": "along c", "lowest_plasmon_eV": 15.64, "interband_onset_eV": null, "reflectance_percent": {"450 nm": 42, "550 nm": 45, "633 nm": 42, "650 nm": 42}, "permittivity_at_633_nm": {"ε1": 9.0, "ε2": 13}, "interband_ε2": {"0.5 eV": 20, "0.75 eV": 25, "1 eV": 18, "1.25 eV": 12, "1.5 eV": 13, "2 eV": 14, "3 eV": 11, "5 eV": 10}, "colour_CIELAB": {"L*": 72, "a*": -1, "b*": 2, "C*": 3}, "sunlight_absorbed_by_an_opaque_piece_percent": 52, "daylight_through_a_10_nm_film_percent": 28, "width_of_hyperbolic_range_eV": 0.0, "absorption_of_a_small_sphere_in_water_um2_per_um3": {"400 to 700 nm": 14, "700 to 1350 nm": 7.6}, "mean_interband_ε2_from_800_to_2500_nm": 18}, "structure": {"cell": {"a": 4.22, "c": 10.22}, "sites": [["La", "2a", 0, 0, 0], ["Ru", "4b", 0, 0.5, 0.248], ["Si", "2a", 0, 0, 0.6429], ["As", "2a", 0, 0, 0.3691]], "relaxed_in": "r²SCAN", "starting_structure": "a calculated one from the Open Quantum Materials Database"}, "ground_state": {"method": "r²SCAN", "program": "dft", "energy_above_hull_meV_per_atom": 58, "magnetic_order": "none"}, "notes_on_the_results": {"notes": ["The free electrons' plasma energy is 3.98 eV (3.2 across c and 5.2 along c). The plasmon is given for light polarised along c, where the crystal conducts best. That polarisation's ε₁ first rises through zero at 1.60 eV, but with an ε₂ of 8.7 that is too damped to count as a plasmon. The lowest zero that is sharp, or has little loss, is the plasmon at 15.64 eV.", "Up to 8 eV, the mean ε₂ of the transitions between bands has local peaks of 26 at 0.8 eV, 17 at 2.2 eV and 13 at 4.4 eV. For light polarised along c, the ε₂ of the transitions between bands is already over 1 at 0.3 eV, the lowest energy that is looked at, so no onset is given. A clear window, in which it stays under 1 just above the plasmon, is looked for only where the plasmon lies under 5 eV.", "At 633 nm, depending on the polarisation, it reflects 44% across c and 37% along c, a contrast of 7 points.", "Between 0.5 and 5 eV, a small sphere of it in water absorbs with its most prominent peak at 3.72 eV, where its cross-section for each volume is 30 μm² per μm³ and ε is 1.0 + 9.3i for the polarisation that absorbs most. By 5 eV that cross-section has risen further, to 40. The sphere's plasmon needs ε₁ near −3.5 and a small ε₂.", "From 5.58 eV to 7.08 eV, ε₁ is negative for one polarisation and positive for another, and that is the widest of several such stretches. But to count as hyperbolic it has to be larger in size than ε₂ in both, and no such range is 0.05 eV wide. Within that stretch it comes nearest at 6.69 eV, where ε is 1.3 + 7.8i across c and −1.4 + 8.4i along c."]}, "run_times": {"this_property": ["r²SCAN single point with independent-particle optics (5 atoms, 600 k-points, 82 bands, k·p interpolation between the k-points): 54 s on 4 vCPUs (AMD EPYC)."]}}